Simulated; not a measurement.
{"formula": "CaYAl6", "space_group": "Pmm2", "property": "Bader charges", "method": {"name": "r²SCAN, with Bader's analysis of the density", "program": "our DFT code", "known_error": "In our tests on over 100 crystals, our DFT code's and VASP's mean charges of an element differed by 0.01 e in the median, and by about 0.3 e at most, in perchlorates, where our DFT code's match a calculation with all the electrons."}, "notes": ["Sites are numbered by element in the order of the structure's list, and are given only where an element's atoms differ by 0.05 e or more.", "A Bader charge is not an oxidation state: in a salt it's usually smaller, and in an alloy it also counts how the atoms share the space.", "Our own script averages the atoms' charges, and gives any maximum of the density on a bond between two like atoms of a non-metal or metalloid to those atoms.", "Electrons between the atoms, as in an electride, count as an atom's unless the density has a maximum there."], "structure": {"cell": {"a": 4.51, "b": 5.966, "c": 6.022}, "sites": [["Ca", "1a", 0, 0, 0], ["Y", "1d", 0.5, 0.5, 0.2222], ["Al", "1b", 0, 0.5, 0.8558], ["Al", "1c", 0.5, 0, 0.3763], ["Al", "2g", 0, 0.245, 0.4756], ["Al", "2h", 0.5, 0.2643, 0.7433]], "relaxed_in": "r²SCAN", "starting_structure": "a calculated one from the Alexandria database"}, "values": {"mean_charges_e": {"Ca": 1.27, "Y": 1.43, "Al": -0.45}, "charges_of_unlike_sites_e": {"Al1": -0.39, "Al2": -0.37, "Al3": -0.52, "Al4": -0.45}, "mean_basin_volumes_Å3": {"Ca": 14.1, "Y": 17.4, "Al": 21.8}}, "ground_state": {"method": "r²SCAN", "program": "our DFT code", "energy_above_hull_meV_per_atom": 62, "magnetic_order": "none"}, "run_times": {"this_property": ["Our DFT code, r²SCAN single point with Bader charges (8 atoms, 560 k-points): 17 s on 4 vCPUs (AMD EPYC)."]}}